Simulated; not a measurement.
{"formula": "K3USn2S6", "space_group": "C2/m", "property": "altermagnetism and spin splitting", "method": {"name": "r²SCAN+rVV10", "program": "dft", "known_error": "Its classing of a given order agreed with a second analysis for all 137 antiferromagnets in our tests, so it is as sure as the calculated order and structure."}, "notes": ["These values belong to the calculated collinear order, which may well not be the real one, and another order would have others.", "The values leave out spin–orbit coupling.", "The remaining notes are on the crystal's structure and ground state.", "A partly filled 5f shell has several states in r²SCAN, and a calculation can end in one that is up to 0.1 eV per atom above the lowest, with another gap and another ranking of the magnetic orders.", "The moments on uranium are the spins alone, without the orbital moment, which opposes the spin and is usually as large or larger. The real moments on uranium, and their order, may be quite different, or they may vanish.", "r²SCAN puts the filled 5f levels of uranium too high and the empty ones too low, so the real gap may be much wider than r²SCAN's.", "With spin–orbit coupling a gap in r²SCAN+rVV10 is usually too narrow, so it needn't be nearer the real one than the gap without.", "r²SCAN+rVV10 can choose the wrong magnetic order, or give one to a crystal that really has none."], "values": {"is_altermagnet": false, "largest_spin_moment_within_a_sphere_μB": 1.25}, "structure": {"cell": {"a": 7.218, "b": 12.483, "c": 7.463, "beta": 108.75}, "sites": [["K", "2a", 0, 0, 0], ["K", "4g", 0, 0.3246, 0], ["U", "2d", 0, 0.5, 0.5], ["Sn", "4h", 0, 0.1652, 0.5], ["S", "4i", 0.2615, 0, 0.7055], ["S", "8j", 0.2218, 0.346, 0.7035]], "relaxed_in": "r²SCAN+rVV10", "starting_structure": "a calculated one from the Alexandria database"}, "ground_state": {"method": "r²SCAN+rVV10", "program": "dft", "energy_above_hull_meV_per_atom": 4, "magnetic_order": "antiferromagnetic"}, "notes_on_the_results": {"notes": ["In the calculated order, spins are opposed in 2/3 of the U–U pairs at 7.21 Å and in none at 7.46 Å. The real crystal's pattern can be another.", "It isn't an altermagnet, since a translation takes one spin's atoms to the other's, which makes the two spins' bands the same at every k-point. None of the orders that were searched is one."]}}